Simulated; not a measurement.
{"formula": "CrAsO4", "space_group": "Cmmm", "property": "electronic permittivity and Born charges", "method": {"name": "HSE06 perturbation theory, with the ions held, on the structure from r²SCAN+U (U = 1 eV on Cr), in its magnetic order", "program": "dft", "known_error": "In our tests of HSE06 on 15 magnetic insulators, beside four in which it gave no value or didn't finish, the electronic permittivity was typically 6% from the measured one, and no crystal's mean error was much over 10%, except in two compounds of Eu, whose values were 20 and 51% too high."}, "notes": ["The indices and the reflectance, at normal incidence, hold well below the gap and above the vibrations, and the polarisability is by Clausius and Mossotti's relation. A single permittivity is a mean over directions, and the single index and the reflectance follow from the mean electronic permittivity. The principal indices are listed lowest first, and the birefringence is their spread.", "Tensors have x along a and y in the plane of a and b, and a Born tensor is that of the atom at its site's listed position, with a row for each direction of the field. An element's sites are numbered in the structure's order.", "The structure's stability wasn't tested in HSE06.", "The remaining notes are on the crystal's structure and ground state.", "In our tests on oxides, the gap in r²SCAN with a U missed measured ones by 0.5 eV on average, and was about as often too wide as too narrow.", "r²SCAN+U can choose the wrong magnetic order, or give one to a crystal that really has none."], "values": {"electronic_permittivity": 4.58, "refractive_index": 2.14, "principal_refractive_indices": [2.04, 2.147, 2.23], "birefringence": 0.19, "reflectance_below_the_gap": 0.132, "electronic_polarisability_Å3_per_formula_unit": 7.42, "electronic_permittivity_tensor": [[4.61, 0, 0], [0, 4.16, 0], [0, 0, 4.97]], "born_charges_e": [{"site": "Cr", "mean": 3.36, "tensor": [[2.85, 0, 0], [0, 3.61, 0], [0, 0, 3.63]]}, {"site": "As", "mean": 5.06, "tensor": [[5.56, 0, 0], [0, 4.01, 0], [0, 0, 5.6]]}, {"site": "O1", "mean": -2.09, "tensor": [[-2.91, 0, 0], [0, -1.08, 0], [0, 0, -2.27]]}, {"site": "O2", "mean": -2.12, "tensor": [[-1.3, 0, 0], [0, -2.73, 0], [0, 0, -2.35]]}]}, "structure": {"cell": {"a": 6.166, "b": 6.41, "c": 2.89}, "sites": [["Cr", "2a", 0, 0, 0], ["As", "2c", 0.5, 0, 0.5], ["O", "4h", 0.21, 0, 0.5], ["O", "4i", 0, 0.3134, 0]], "relaxed_in": "r²SCAN+U (U = 1 eV on Cr)", "starting_structure": "a calculated one from the Alexandria database"}, "ground_state": {"method": "r²SCAN+U", "program": "dft", "energy_above_hull_meV_per_atom": 22, "magnetic_order": "antiferromagnetic"}, "notes_on_the_results": {"notes": ["The remaining notes are on the crystal's structure and ground state.", "The crystal lies 22 meV per atom above another structure of this formula, one from our own calculations in space group Pbcn."]}, "run_times": {"this_property": ["HSE06 single point (12 atoms, 36 k-points, spin-polarised): 13 s on 16 vCPUs (Intel Xeon).", "HSE06 DFPT permittivity and Born charges with their ground state (12 atoms, 36 k-points, further k-points of its own for the field's response, spin-polarised): 57 s on 16 vCPUs (AMD EPYC).", "Together these used 19 vCPU-minutes."]}}